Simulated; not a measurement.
{"formula": "La2ThS5", "space_group": "Pnma", "property": "relaxed structure and formation energy", "method": {"name": "r²SCAN", "program": "our DFT code", "known_error": "On compounds other than oxides and halides in our tests, it missed measured formation enthalpies by 0.06 eV per atom and volumes by 1.6% on average. Its competing phases and elements may have used any of our builds. Put on one zero, their energies agreed within 0.13 meV per atom in nine of ten, but about one magnetic run in fifty ended in another state."}, "notes": ["A learned potential took the relaxation's first steps, and DFT finished it. No distortion of lower symmetry was looked for, except any that an order of spins or orbitals brings, so the crystal may be unstable against one.", "The values with spin–orbit coupling rest on a further run, with no atom moved. All the others leave it out. In our tests on ThN and ThTe, the coupling raised the formation energy by 0.01 eV per atom in our DFT code, but by 0.06 and 0.03 in VASP.", "The hull is built from a list of measured and predicted phases of these elements, in the same method. Most of those were relaxed by a learned potential and then loosely by DFT, which in a few left the potential's cell as it was.", "In our tests the cohesive energies of Th to Cm missed by up to 1 eV per atom.", "A label such as S1 counts that element's sites, in the structure's order.", "The formation energy is relative to double hcp La, fcc Th and orthorhombic S₈.", "Our list of phases has no other structure of this formula, so none was compared.", "Thorium has no stable isotope, so this crystal is radioactive.", "The gap in r²SCAN is typically 20 to 30% too narrow, by our tests."], "structure": {"cell": {"a": 12.184, "b": 8.385, "c": 7.647}, "sites": [["La", "8d", 0.1767, 0.001, 0.0227], ["Th", "4c", 0.0087, 0.25, 0.5721], ["S", "4c", 0.0022, 0.25, 0.9549], ["S", "4c", 0.1878, 0.25, 0.3324], ["S", "4c", 0.2847, 0.25, 0.8045], ["S", "8d", 0.0974, 0.5403, 0.6625]], "relaxed_in": "r²SCAN", "before_relaxation": {"source": "a calculated one from the Materials Project", "space_group": "Pnma", "cell": {"a": 12.174, "b": 8.373, "c": 7.647}, "sites": [["La", "8d", 0.1768, 0.001, 0.0223], ["Th", "4c", 0.0086, 0.25, 0.5726], ["S", "4c", 0.0022, 0.25, 0.9552], ["S", "4c", 0.1879, 0.25, 0.3326], ["S", "4c", 0.2846, 0.25, 0.8042], ["S", "8d", 0.0975, 0.5405, 0.6625]]}}, "values": {"formation_energy_eV_per_atom": -2.481, "energy_above_hull_meV_per_atom": 0, "cohesive_energy_eV_per_atom": 6.05, "band_gap_eV": 1.8, "gap_is_direct": true, "least_direct_gap_eV": 1.8, "density_g_per_cm3": 5.7, "volume_Å3_per_atom": 24.41, "magnetic_order": "none", "formation_energy_with_spin_orbit_eV_per_atom": -2.481, "band_gap_with_spin_orbit_eV": 1.75, "least_direct_gap_with_spin_orbit_eV": 1.75, "dimensions_of_bonding": 3, "is_polar": false, "nearest_neighbours_Å": {"Th–S": 2.75, "La–S": 2.94}, "neighbours": {"La": "8 S at 2.94 to 3.16 Å", "Th": "7 S at 2.75 to 2.93 Å [1 more S at 3.80 Å]", "S1": "1 Th at 2.93 Å and 4 La (2 at 3.02 and 2 at 3.03 Å)", "S2": "1 Th at 2.85 Å and 4 La (2 at 3.05 and 2 at 3.16 Å)", "S3": "1 Th at 2.89 Å and 4 La (2 at 2.98 and 2 at 3.05 Å)", "S4": "2 Th at 2.75 and 2.82 Å and 2 La at 2.94 and 2.97 Å"}, "lowest_mixture_of_other_formulas": [{"formula": "La2S3", "space_group": "Pnma", "share_of_atoms": 0.625, "formation_energy_eV_per_atom": -2.517, "structure_is_from": "the Materials Project"}, {"formula": "ThS2", "space_group": "Fm-3m", "share_of_atoms": 0.375, "formation_energy_eV_per_atom": -2.315, "structure_is_from": "Alexandria"}], "energy_above_that_mixture_meV_per_atom": -40}, "notes_on_the_results": {"notes": ["Through its 8 S, La shares faces with 4 La, edges with 1 La and 4 Th, and corners with 6 La and 2 Th. Through its 7 S, Th shares edges with 8 La and 2 Th, and corners with 4 La.", "The ThS₂ in the mixture lies 13 meV per atom below a measured form, which is in space group Pnma (COD 7222862).", "The relaxed crystal is itself among the listed phases, one from the Materials Project, and the Materials Project or the COD lists a sample in its space group.", "No moments survive from a start with parallel spins.", "The band gap is direct, at Γ."]}, "run_times": {"relaxation_and_ground_state": ["The learned potential PET-MAD, first guess at the structure, which DFT may not use (32 atoms): 11 s on 4 vCPUs (Intel Xeon).", "Our DFT code, r²SCAN single point, 2 runs (32 atoms): 16 s (75 k-points) and 20 s (18 k-points, spin-polarised) on 16 vCPUs (AMD EPYC).", "Our DFT code, r²SCAN single point (32 atoms, 8 k-points): 27 s on 4 vCPUs (AMD EPYC).", "Our DFT code, r²SCAN relaxation (32 atoms, 18 k-points, 5 steps): 22 s on 16 vCPUs (AMD EPYC).", "Our DFT code, r²SCAN single point with band energies, 2 runs (32 atoms, 18 k-points): 17 s (bands at 4 k-points) and 40 s (bands at 44 k-points) on 16 vCPUs (AMD EPYC).", "Our DFT code, r²SCAN+SOC single point with band energies (32 atoms, 8 k-points, bands at 13 k-points): 78 s on 16 vCPUs (AMD EPYC).", "Together these used 54 vCPU-minutes."]}}